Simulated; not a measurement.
{"formula": "Pb2PdBr6", "space_group": "P2_1/c", "property": "surface energy and band edges", "of": {"face": "(0 0 1)", "termination": "Br, with Br at 0.15 Å and Pb at 0.46 Å beneath it as cut"}, "method": {"name": "r²SCAN+rVV10 on a slab, with HSE06 for the band edges that are marked so", "program": "dft", "known_error": "In our tests on ten faces, ionisation energies were on average 0.4 eV off in HSE06 and 0.8 in r²SCAN, and up to 1.1 and 1.7 too low (MgO), and seven faces' affinities 0.3 and 0.4 eV off on average, and up to 0.9 and 1.2; the surface energy is untested."}, "notes": ["The slab is bare and stoichiometric. A learned potential (PET-OMat) chose its cut and starting positions, from which r²SCAN+rVV10 relaxed it, with its middle held. A reconstruction may have been missed.", "The remaining notes are on the crystal's structure and ground state.", "In our tests on compounds of Rh, Ir, Pd, Pt or Au with oxygen or a halogen, the gap in r²SCAN+rVV10 was typically 30 to 50% narrower than HSE06's, which may itself be too wide."], "structure": {"cell": {"a": 9.493, "b": 6.612, "c": 8.338, "beta": 90.5}, "sites": [["Pb", "4e", 0.2771, 0.0459, 0.6174], ["Pd", "2a", 0, 0, 0], ["Br", "4e", 0.0537, 0.193, 0.3453], ["Br", "4e", 0.2452, 0.6156, 0.4737], ["Br", "4e", 0.4418, 0.1466, 0.327]], "relaxed_in": "r²SCAN+rVV10", "starting_structure": "a calculated one from the Materials Project", "slab": {"atoms": 54, "thickness_A": 25.0, "surface_cell": {"a": 6.61, "b": 9.49, "gamma": 90.0}}}, "values": {"surface_energy_J_per_m2": 0.27, "ionisation_energy_eV": 6.15, "electron_affinity_eV": 4.8, "ionisation_energy_hse06_eV": 6.75, "electron_affinity_hse06_eV": 4.35, "gap_at_face_eV": 1.34, "tensile_surface_stress_averaged_over_directions_N_per_m": 0.4, "outer_atoms_move_out_from_slab_middle_A": {"Br": 0.15}}, "ground_state": {"method": "r²SCAN+rVV10", "program": "dft", "energy_above_hull_meV_per_atom": 1, "magnetic_order": "none"}, "notes_on_the_results": {"notes": ["The cut breaks 9.6 Pb–Br (3.10 to 3.34 Å) bonds per nm², besides 3.2 Pd–Br (3.19 Å) contacts, for the two new faces together.", "The values leave out spin–orbit coupling, which takes the crystal's gap from 1.34 to 1.31 eV, and can move both band edges."]}, "run_times": {"this_property": ["The learned potential PET-OMat, first guess at the structure, which DFT may not use (18 atoms): 11 s on 4 vCPUs (Intel Xeon).", "The learned potential PET-OMat, screening and relaxations of candidate slabs, 3 runs (at most 128 atoms): from 69 s (1 face) to 4.8 min (17 faces) on 16 vCPUs, summing to 7.2 min.", "r²SCAN+rVV10 relaxation in a fixed cell, 7 runs (cell with vacuum): from 29 s (36 atoms, 6 k-points, 7 steps) to 1.7 min (90 atoms, 4 k-points, 6 steps) on 16 vCPUs (AMD EPYC), summing to 5.5 min.", "r²SCAN+rVV10 single point, 9 runs (cell with vacuum): from 11 s (36 atoms, 4 k-points) to 48 s (90 atoms, 4 k-points) on 16 vCPUs (AMD EPYC), summing to 4.1 min.", "r²SCAN+rVV10 single point, 4 runs: from 19 s (18 atoms, 36 k-points) to 49 s (36 atoms, 4 k-points, cell with vacuum) on 4 vCPUs (AMD EPYC), summing to 1.8 min.", "r²SCAN+rVV10 single point with band energies, 4 runs: from 6 s (18 atoms, 36 k-points, bands at 1 k-point) to 1.8 min (90 atoms, 4 k-points, bands at 14 k-points, cell with vacuum) on 16 vCPUs (AMD EPYC), summing to 4.0 min.", "r²SCAN+rVV10 single point with band energies (18 atoms, 18 k-points, bands at 1 k-point): 18 s on 4 vCPUs (AMD EPYC).", "HSE06 single point with band energies (18 atoms, 36 k-points, bands at 7 k-points): 43 s on 32 vCPUs (Intel Xeon).", "HSE06 single point, 3 runs (4 k-points, cell with vacuum): from 47 s (36 atoms) to 2.7 min (54 atoms) on 16 vCPUs (AMD EPYC), summing to 4.4 min.", "Together these used 7.2 vCPU-hours.", "These runs were for 4 cuts of its faces together."]}}